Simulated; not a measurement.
{"formula": "Cu2HgGeSe2S2", "space_group": "C2", "property": "a calculation that gave no result", "of": {"calculation": "a switching path"}, "method": {"name": "a switching path, for the crystal as relaxed in r²SCAN", "program": "The DFT code for the ground state"}, "notes": ["The remaining notes are on the crystal's structure and ground state.", "The ground state's two gaps alone don't show whether spin–orbit coupling has inverted the bands.", "r²SCAN puts Cu's and Ag's filled d levels too high, so such a compound's gap is typically 0.6 to 1.1 eV too narrow, and can close."], "structure": {"cell": {"a": 12.11, "b": 5.64, "c": 5.656, "beta": 117.1}, "sites": [["Cu", "4c", 0.2505, 0, 0.2803], ["Hg", "2a", 0, 0.5024, 0], ["Ge", "2b", 0, 0.0176, 0.5], ["Se", "4c", 0.1398, 0.7805, 0.8652], ["S", "4c", 0.1323, 0.234, 0.4036]], "relaxed_in": "r²SCAN", "starting_structure": "a calculated one from the Open Quantum Materials Database"}, "ground_state": {"method": "r²SCAN", "program": "dft", "energy_above_hull_meV_per_atom": 19, "magnetic_order": "none"}, "notes_on_the_results": {"notes": ["The polarisation would be the change from a reference, a non-polar structure halfway to the reversed crystal, and each one that DFT was given couldn't be relaxed, or changed too far as it relaxed. The search found only far references, which take a large shear, or a shift of over 1.2 Å for some atom or 0.56 Å as a root mean square. A real crystal may well not switch by so long a route. Of six far references that were found, DFT was given only the nearest two. In r²SCAN the crystal's own gap is only 0.06 eV, under our limit of 0.15 eV, below which a Berry phase may not be converged."]}, "run_times": {"this_calculation": ["The learned potential PET-OMat, screening of polarisation-switching paths (8 atoms, 6 paths): 24 s on 4 vCPUs (AMD EPYC).", "r²SCAN relaxation, 5 runs (8 atoms): from 19 s (240 k-points, 7 steps) to 77 s (240 k-points, 18 steps) on 16 vCPUs (Intel Xeon), summing to 3.1 min.", "r²SCAN single point (8 atoms, 648 k-points): 20 s on 16 vCPUs (Intel Xeon).", "Together these used 57 vCPU-minutes."]}}